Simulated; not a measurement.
{"formula": "Cs2RbCa2Cl7", "space_group": "I4/mmm", "property": "spin–orbit splittings at the band edges", "method": {"name": "r²SCAN with spin–orbit coupling", "program": "dft", "known_error": "In our tests on 11 semiconductors with no atom heavier than tellurium, r²SCAN's split-off energies were typically 5% under the measured ones (in Carrier and Wei, arXiv:cond-mat/0403409), while its gaps are usually too narrow, and its spin splittings have had only one test against measurement (Sakano et al., arXiv:1205.3005)."}, "notes": ["The bands, and so the gap, were made self-consistent with spin–orbit coupling, with no atom moved.", "The crystal has an inversion, which with time reversal keeps every level twofold, so no band's spins are split.", "Coordinates of k are in the reciprocal axes of the conventional cell.", "The remaining notes are on the crystal's structure and ground state.", "The gap of a halide in r²SCAN+rVV10 is typically 25 to 35% too narrow, by our tests."], "structure": {"cell": {"a": 5.331, "c": 27.637}, "sites": [["Cs", "4e", 0, 0, 0.1821], ["Rb", "2a", 0, 0, 0], ["Ca", "4e", 0, 0, 0.4027], ["Cl", "2b", 0, 0, 0.5], ["Cl", "4e", 0, 0, 0.3054], ["Cl", "8g", 0, 0.5, 0.0928]], "relaxed_in": "r²SCAN+rVV10", "starting_structure": "a calculated one from the Alexandria database"}, "values": {"r²SCAN_gap_without_the_coupling_eV": 5.87, "r²SCAN_gap_with_the_coupling_eV": 5.86, "valence_top_at": "zone-boundary point k = (0.5, 0.5, 0)", "conduction_bottom_at": "Γ", "valence_spin_splitting_meV": 0, "valence_spin_splitting_coefficient_α_eV_Å": 0, "conduction_spin_splitting_meV": 0, "conduction_spin_splitting_coefficient_α_eV_Å": 0}, "ground_state": {"method": "r²SCAN+rVV10", "program": "dft", "energy_above_hull_meV_per_atom": 19, "magnetic_order": "none"}, "notes_on_the_results": {"notes": ["Without the coupling, neither edge is a threefold level that lies clear of the other bands, so no split-off energy is given."]}, "run_times": {"this_property": ["r²SCAN single point, 2 runs (12 atoms): 10 s (25 k-points) and 18 s (100 k-points) on 4 vCPUs (Intel Xeon).", "r²SCAN single point with band energies, 2 runs (12 atoms, 25 k-points): 12 s (bands at 7 k-points) and 19 s (bands at 30 k-points) on 4 vCPUs (Intel Xeon).", "r²SCAN+SOC single point with band energies (12 atoms, 25 k-points, with a search for the band edges over many further k-points): 6 s on 16 vCPUs (AMD EPYC).", "Together these used 5.5 vCPU-minutes."]}}